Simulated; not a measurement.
{"series": "Loss of OMe2 from Ga(OMe2)Z3 as a neutral molecule, in the gas", "what_changes": "the ligand Z, which stays", "about": "These values are gathered from the members' own records, and the series may have further members that aren't given here. A pair of members is compared in the methods that have both. The methods disagree on it if two put it in opposite orders, each by more than any stated margin, and it's otherwise too close to tell if one is within that margin. Signs are counted likewise. A percentage is null where the mean size is within the margin. Agreement between methods doesn't show that they're right.", "quantities": [{"quantity": "the reaction's enthalpy at 298 K, in kJ/mol", "methods_and_checks": ["Single points, in Gaussian bases, on PBE0-D3(BJ) structures, with shared vibrational and spin–orbit terms. CCSD(T) is in a triple-zeta basis, with MP2's correction to quadruple zeta. A member may never have been made. The check that follows covers only the members that are marked as within it. On 25 measured binding enthalpies of neutral ligands (mostly CO on transition metals, and amines and ethers on group 13), ωB97M-V is off by a mean of 13 kJ/mol (12%), and misses the marks that were set beforehand."], "members": [{"member": "GaH3(OMe2) (Z = H)", "note": "It's within the check.", "ωB97M-V": 63.6, "PBE0-D3(BJ)": 60.7, "r²SCAN-D4": 67.4, "ωB97M(2)": 66.7, "CCSD(T)": 67.8}, {"member": "GaMe3(OMe2) (Z = Me)", "note": "It's within the check.", "ωB97M-V": 52.8, "PBE0-D3(BJ)": 46.5, "r²SCAN-D4": 52.3, "ωB97M(2)": 54.1, "CCSD(T)": 56.2}, {"member": "GaEt3(OMe2) (Z = Et)", "note": "It's within the check.", "ωB97M-V": 53.0, "PBE0-D3(BJ)": 46.1, "r²SCAN-D4": 50.4, "ωB97M(2)": 53.4, "CCSD(T)": 55.4}, {"member": "GaF3(OMe2) (Z = F)", "note": "It's within the check.", "ωB97M-V": 124.7, "PBE0-D3(BJ)": 117.6, "r²SCAN-D4": 125.9, "ωB97M(2)": 126.1, "CCSD(T)": 130.5}, {"member": "GaCl3(OMe2) (Z = Cl)", "note": "It's within the check.", "ωB97M-V": 102.8, "PBE0-D3(BJ)": 95.7, "r²SCAN-D4": 100.6, "ωB97M(2)": 105.1, "CCSD(T)": 105.9}, {"member": "GaBr3(OMe2) (Z = Br)", "note": "It's within the check.", "ωB97M-V": 94.4, "PBE0-D3(BJ)": 87.2, "r²SCAN-D4": 90.2, "ωB97M(2)": 97.1, "CCSD(T)": 99.2}], "agreement": {"margin": 4.0, "all methods": {"on_each_member's_sign": {"agree": 6, "disagree": 0}, "on_each_pair's_order": {"agree": 14, "disagree": 0, "too_close_to_tell": 1}}, "PBE0-D3(BJ) against ωB97M-V": {"on_each_member's_sign": {"agree": 6, "disagree": 0}, "on_each_pair's_order": {"agree": 14, "disagree": 0, "too_close_to_tell": 1}, "mean_difference": -6.25, "mean_absolute_difference_as_percent_of_the_mean_size": 7.6, "mean_absolute_difference_in_changes_between_members_as_percent_of_their_mean_size": 4.5}, "r²SCAN-D4 against ωB97M-V": {"on_each_member's_sign": {"agree": 6, "disagree": 0}, "on_each_pair's_order": {"agree": 14, "disagree": 0, "too_close_to_tell": 1}, "mean_difference": -0.75, "mean_absolute_difference_as_percent_of_the_mean_size": 3.0, "mean_absolute_difference_in_changes_between_members_as_percent_of_their_mean_size": 9.8}, "ωB97M(2) against ωB97M-V": {"on_each_member's_sign": {"agree": 6, "disagree": 0}, "on_each_pair's_order": {"agree": 14, "disagree": 0, "too_close_to_tell": 1}, "mean_difference": 1.87, "mean_absolute_difference_as_percent_of_the_mean_size": 2.3, "mean_absolute_difference_in_changes_between_members_as_percent_of_their_mean_size": 3.4}, "CCSD(T) against ωB97M-V": {"on_each_member's_sign": {"agree": 6, "disagree": 0}, "on_each_pair's_order": {"agree": 14, "disagree": 0, "too_close_to_tell": 1}, "mean_difference": 3.95, "mean_absolute_difference_as_percent_of_the_mean_size": 4.8, "mean_absolute_difference_in_changes_between_members_as_percent_of_their_mean_size": 4.2}}}, {"quantity": "the length of the bond that breaks, in Å", "methods_and_checks": ["Relaxed in PBE0-D3(BJ), in the DFT code. On 33 measured gas-phase bond lengths, PBE0-D3(BJ) is off by a mean of 0.009 Å (0.5%), and passes the marks that were set beforehand."], "members": [{"member": "GaH3(OMe2) (Z = H)", "PBE0-D3(BJ)": 2.146}, {"member": "GaMe3(OMe2) (Z = Me)", "PBE0-D3(BJ)": 2.229}, {"member": "GaEt3(OMe2) (Z = Et)", "PBE0-D3(BJ)": 2.23}, {"member": "GaF3(OMe2) (Z = F)", "PBE0-D3(BJ)": 1.998}, {"member": "GaCl3(OMe2) (Z = Cl)", "PBE0-D3(BJ)": 2.038}, {"member": "GaBr3(OMe2) (Z = Br)", "PBE0-D3(BJ)": 2.053}]}]}